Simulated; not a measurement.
{"formula": "Gd3Co2Ge4", "space_group": "C2/m", "property": "surface energy and work function", "of": {"face": "(1 0 0)", "termination": "half a plane of Gd, with Ge at 1.02 Å beneath it as cut"}, "method": {"name": "r²SCAN on a slab", "program": "dft", "known_error": "In our r²SCAN tests on four faces of Fe and Ni, work functions were 0.25 to 1.0 eV too low, and Fe's mean surface energy matched measurement; other magnets' are untested."}, "notes": ["The slab was started in the crystal's magnetic order, and no other was tried at the face.", "The surface stress is rough: in our test on one face of a metal, it went from 0.8 to 1.9 N/m with the mesh and the thickness.", "The moments are sizes, for each element's outermost atoms, however deep those lie. Each is within a sphere whose radius is about 0.4 of its atom's shortest bond, so a change in that bond at the face changes the value by that alone.", "The cut leaves half of one plane on each side, and a face that ends in a whole plane can have very different values.", "The cut breaks 23.6 Gd–Ge (3.00 to 3.35 Å), 8.9 Gd–Gd (3.42 to 3.80 Å) and 5.9 Gd–Co (3.25 Å) bonds per nm², for the two new faces together.", "The slab is bare and stoichiometric. A learned potential (PET-OMat, with Tb for Gd) chose its cut and starting positions, from which r²SCAN relaxed it. A reconstruction may have been missed, and no other thickness was tried.", "The remaining notes are on the crystal's structure and ground state.", "r²SCAN puts the magnetic metals Cr, Fe and Co too low in energy beside many of their compounds, so one that has been made can seem unstable, most of all where that element is among its competing phases.", "A non-collinear magnetic order, of which none was calculated, may be lower.", "r²SCAN can give a metal moments that are too large, or that the real one lacks, and can choose the wrong order."], "caution": "The crystal's structure or ground state is in some doubt; see the notes after the results.", "structure": {"cell": {"a": 10.719, "b": 4.186, "c": 8.094, "beta": 107.59}, "sites": [["Gd", "2a", 0, 0, 0], ["Gd", "4i", 0.3759, 0, 0.3085], ["Co", "4i", 0.3104, 0, 0.6337], ["Ge", "4i", 0.1002, 0, 0.4007], ["Ge", "4i", 0.289, 0, 0.9201]], "relaxed_in": "r²SCAN", "starting_structure": "a calculated one from the Materials Project", "slab": {"atoms": 54, "thickness_A": 15.3, "surface_cell": {"a": 8.09, "b": 8.37, "gamma": 89.9}}}, "values": {"surface_energy_J_per_m2": 1.25, "work_function_eV": 2.85, "tensile_surface_stress_averaged_over_directions_N_per_m": 1.2, "outer_atoms_move_out_from_slab_middle_A": {"Gd": -0.29}, "moment_within_spheres_of_topmost_atoms_μB": {"Gd": 7.19, "Co": 1.11}, "their_moment_within_spheres_in_the_crystal_μB": {"Gd": 7.15, "Co": 1.24}}, "ground_state": {"method": "r²SCAN", "program": "dft", "energy_above_hull_meV_per_atom": 21, "magnetic_order": "antiferromagnetic"}, "notes_on_the_results": {"notes": ["Another cut of this face gives 1.27 J/m², as the mean of its two sides.", "The remaining notes are on the crystal's structure and ground state.", "In its magnetic order, a distortion shifts atoms by up to 0.01 Å, which is averaged out in the structure that is given."]}, "run_times": {"this_property": ["The learned potential PET-OMat, first guess at the structure, which DFT may not use (18 atoms): 8 s on 4 vCPUs (AMD EPYC).", "The learned potential PET-OMat, screening and relaxations of candidate slabs, 3 runs (at most 96 atoms): from 36 s (1 face) to 4.0 min (16 faces) on 16 vCPUs, summing to 5.3 min.", "r²SCAN relaxation in a fixed cell, 4 runs (spin-polarised, cell with vacuum): from 3.9 min (36 atoms, 35 k-points, 5 steps) to 17 min (54 atoms, 25 k-points, 5 steps) on 16 vCPUs (Intel Xeon), summing to 44 min.", "r²SCAN relaxation in a fixed cell (72 atoms, 21 k-points, spin-polarised, cell with vacuum, 6 steps): 12 min on 32 vCPUs (Intel Xeon).", "r²SCAN single point, 8 runs (spin-polarised): from 73 s (18 atoms, 637 k-points) to 22 min (54 atoms, 49 k-points, cell with vacuum) on 16 vCPUs, summing to 68 min.", "r²SCAN single point (72 atoms, 40 k-points, spin-polarised, cell with vacuum): 14 min on 32 vCPUs (Intel Xeon).", "Together these used 45 vCPU-hours.", "These runs were for 5 cuts of its faces together."]}}